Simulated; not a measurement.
{"formula": "PuCoAl", "space_group": "Amm2", "property": "orbital make-up of the electronic states", "method": {"name": "r²SCAN, with Löwdin's projections of the states", "program": "our DFT code", "known_error": "In our tests on 61 crystals, our DFT code and VASP agreed within 0.05 eV on a centre and 1 point on a share nine times in ten, but another choice of orbitals often changes a share by 10 to 60% of itself, and typically moves a centre by 0.1 eV, or by 0.3 for an early metal's d and 0.7 for a metal's p."}, "notes": ["Our DFT code projects the states on free atoms' orbitals, made orthogonal by Löwdin's method, and our own script averages over energy, so counts and shares are approximate.", "A shell's centre is the mean energy of the middle 80% of its filled states, over all its element's atoms, and its marks are the means around their 10% and 90% points. Its count includes its share of the bonds, so a formally empty shell has one too.", "Energies are from the Fermi level, and states are counted down to −12 eV, or −17 for Pu 6d and Al 3p. A shell may have gaps between its marks, so its centre is a mean and needn't be a level. Weight in a distant band can pull a mark far out, and the centre too.", "In reality the 5f states of Pu are much changed by spin–orbit coupling and by correlation, which are left out, so their figures are only a rough guide.", "Densities of states are of both spins, and are converged to about 5%, except beside narrow peaks and in dips. Those at the Fermi level are averaged over about 0.1 eV, so beside a steep edge they take in its tail.", "The rest of the states lies in shells that aren't named, such as most elements' outer s, or in no orbital, as between the atoms. Most metals' empty p shells aren't projected on, so their neighbours' counts and shares take in part of that weight.", "The d shell of Pu is wide enough to take in part of the neighbours' states, so its weight in the filled states and at the Fermi level can be too high.", "The remaining notes are on the crystal's structure and ground state.", "r²SCAN puts the magnetic metals Cr, Fe and Co too low in energy beside many of their compounds, so one that has been made can seem unstable, most of all where that element is among its competing phases.", "A partly filled 5f shell has several states in r²SCAN, and a calculation can end in one that is up to 0.1 eV per atom above the lowest, with another gap and another ranking of the magnetic orders. In our tests, r²SCAN's volumes for metals with moments on plutonium ran from 6% too small to 10% too large. An order of the 5f electrons can distort a crystal far more here than it really does: in our tests it strained a cubic one by 3.5%.", "The ground state's moments on plutonium are the spins alone, without the orbital moments that spin–orbit coupling brings. The real moments on plutonium, and their order, may be quite different, and in many such metals they vanish.", "DFT can miss strong correlation in the 5f bands of plutonium, so the real states at the Fermi level may be quite different.", "r²SCAN can give a metal moments that are too large, or that the real one lacks, and can choose the wrong order."], "caution": "The crystal's structure or ground state is in some doubt; see the notes after the results.", "values": {"filled_shells": {"Pu 6d": {"electrons_per_atom": 2.8, "centre_eV": -2.63, "lower_mark_eV": -5.5, "upper_mark_eV": -0.6}, "Pu 5f": {"electrons_per_atom": 5.3, "centre_eV": -1.3, "lower_mark_eV": -2.2, "upper_mark_eV": -0.4}, "Co 3d": {"electrons_per_atom": 7.8, "centre_eV": -1.96, "lower_mark_eV": -3.1, "upper_mark_eV": -0.8}, "Al 3p": {"electrons_per_atom": 1.9, "centre_eV": -2.7, "lower_mark_eV": -5.9, "upper_mark_eV": -0.5}}, "states_at_the_fermi_level_per_eV_per_atom": 0.68, "mean_states_per_eV_per_atom_in_ranges_from_the_fermi_level": {"−1.5 to 0 eV": 1.62, "−0.3 to 0 eV": 0.91, "0 to 0.3 eV": 1.37, "0 to 1.5 eV": 1.03}, "shares_at_the_fermi_level_percent": {"Pu 5f": 48, "Co 3d": 23, "Pu 6d": 14, "Al 3p": 9, "the rest": 5}, "states_at_the_fermi_level_per_eV_per_atom_of_its_element": {"Pu 6d": 0.29, "Pu 5f": 0.99, "Co 3d": 0.48, "Al 3p": 0.18}}, "structure": {"cell": {"a": 3.98, "b": 11.695, "c": 6.759}, "sites": [["Pu", "2a", 0, 0, 0], ["Pu", "4d", 0, 0.2067, 0.3452], ["Co", "2a", 0, 0, 0.5636], ["Co", "4e", 0.5, 0.1564, 0.0666], ["Al", "2b", 0.5, 0, 0.3393], ["Al", "4e", 0.5, 0.1167, 0.6823]], "relaxed_in": "r²SCAN", "starting_structure": "a calculated one from the Materials Project"}, "ground_state": {"method": "r²SCAN", "program": "our DFT code", "energy_above_hull_meV_per_atom": 94, "magnetic_order": "antiferromagnetic"}, "notes_on_the_results": {"notes": ["Within 1.5 eV of the Fermi level the density of states, per eV and atom and averaged over about 0.1 eV, is highest (2.42) at −1.45 eV. It stays above half of that from −2.88 to −0.43 eV, which reaches beyond those 1.5 eV. Within 1.5 eV of the Fermi level it is lowest (0.52) at +1.25 eV.", "The remaining notes are on the crystal's structure and ground state.", "The crystal's relaxation began in space group P-62m with 9 atoms in the primitive cell, and didn't keep that symmetry.", "Another structure of this formula, one built by analogy with a form of CeCoAl, in space group C2/m, lies 9 meV per atom below the crystal.", "Against the structure on which the magnetic orders were first compared, the lowest one's relaxation strains the crystal by up to 2.4% and shifts atoms by up to 0.12 Å."]}, "run_times": {"this_property": ["Our DFT code, r²SCAN single point with density of states (18 atoms, 162 k-points, 1,020-point k-mesh for the density of states, spin-polarised): 5.8 min on 16 vCPUs (AMD EPYC)."]}}